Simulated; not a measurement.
{"material": "amorphous Ta₆₇Zn₂₇Si₆ oxide", "family": "optical oxide films and glasses", "design": {"base": "Ta", "second": "Si", "second_percent": 6, "third": "Zn", "third_percent": 27, "fourth": null, "fourth_percent": 0}, "nominal_atomic_percent": {"O": 67.37, "Si": 1.96, "Ta": 21.86, "Zn": 8.81}, "method": "One cell of this glass, which learned potentials quenched from the melt and DFT then relaxed. One cell's values scatter about the glass's. Springs kept the hot anions from pairing. So fast a quench leaves more disorder than a real glass has, and the composition may really crystallise or unmix. VASP then calculated the cells in r²SCAN+rVV10 at one k-point, without spin. A cell counts as relaxed if no force is over 0.15 eV/Å. A learned potential proposes how the ions follow a strain or a field, and directions in which it slides are pinned. That can leave one cell's modulus a fifth too high. The moduli are Voigt's averages, an upper bound. Neighbours are counted within 1.32 times the cation's usual distance to its three nearest anions, and their means are over the cations. The mean bond length averages each kind of bond's median. The formation energy is from the elements' crystals and molecules, whose runs had their own cutoff and k-meshes, with no correction. The electrons' responses are plain r²SCAN's. The spectrum is of independent electrons on a finer mesh, with the empty bands raised by HSE06's shift. Tauc's line is fitted where α is 30,000 to 200,000 per cm, and no gap is given where it ends well below the cells' lowest transitions. The index is at 633 nm, from ε∞ in a finite field, with that spectrum's dispersion.", "check_against_measurements": {"summary": "Against measurements on dense films and bulk glasses of oxides and oxynitrides, this method's mean error, and its root-mean-square error in a change, were: density 1% low and 5% (45 cases); Young's modulus 18% low and 21% (29 cases); index 1% high and 3% (34 cases); dielectric constant κ 3% low and 37% (76 cases); Tauc gap 13% low and 23% (31 cases, and 1 with no value). Over amorphous materials of all sorts, they were 1% high and 2% for 50 bond lengths, and 1% high and 13% for 53 coordination numbers. No formation energy or thermal conductivity was compared.", "properties": {"density": {"bar": "met", "least_change_taken_as_resolved": "12%"}, "Young's modulus": {"bar": "missed, with an error in a change of 21% (23% among films), against a bar of 11% and 64% for predicting no change", "least_change_taken_as_resolved": "26%"}, "refractive index": {"bar": "missed, with an error in a change of 4.1% among films, against a bar of 3.5% and 19% for predicting no change", "least_change_taken_as_resolved": "7%"}, "dielectric constant κ": {"bar": "missed, with an error in a change of 37% (45% among films), against a bar of 15% and 90% for predicting no change", "least_change_taken_as_resolved": "57%"}, "Tauc gap": {"bar": "missed, with an error in a change of 23%, against a bar of 9% and 39% for predicting no change", "least_change_taken_as_resolved": "26%"}, "mean bond length": {"bar": "missed, with an error in a change of 2.7% among films, against a bar of 2% and 22% for predicting no change", "least_change_taken_as_resolved": "4%"}, "mean coordination number": {"bar": "missed, with an error in a change of 13% (15% among films), against a bar of 10% and 69% for predicting no change", "least_change_taken_as_resolved": "17%"}}}, "atoms_in_the_cell": {"O": 68, "Si": 2, "Ta": 22, "Zn": 9}, "density_g_per_cm3": 6.791, "youngs_modulus_gpa": 85.156, "mean_coordination": 5.152, "mean_bond_length_angstrom": 1.947, "formation_energy_ev_per_atom": -2.765, "static_dielectric_constant": 15.488, "refractive_index": 2.013, "tauc_gap_ev": 4.82, "bulk_modulus_gpa": 73.513, "shear_modulus_gpa": 32.579, "electronic_dielectric_constant": 3.902, "hse06_gap_between_levels_at_gamma_ev": 4.726, "failures": [], "structure_from_the_learned_potential": {"cubic_cell_side_angstrom": 11.21, "positions_angstrom": {"O": [[2.262, 9.763, 2.516], [8.105, 3.688, 1.379], [6.625, 1.955, 10.878], [4.114, 1.085, 3.189], [3.001, 11.1, 5.019], [4.162, 1.38, 0.094], [1.645, 6.896, 2.389], [2.117, 6.563, 7.108], [9.623, 5.554, 10.404], [10.706, 5.394, 8.122], [6.601, 1.423, 4.227], [8.919, 0.786, 3.217], [2.28, 8.42, 0.006], [0.212, 7.945, 8.626], [6.798, 7.214, 5.336], [2.674, 4.506, 3.988], [4.121, 7.773, 5.793], [6.341, 5.672, 0.797], [9.39, 5.917, 1.867], [6.571, 7.972, 2.66], [9.476, 10.6, 10.101], [6.798, 10.503, 5.388], [3.082, 8.784, 8.175], [0.29, 10.092, 0.515], [2.9, 3.435, 6.611], [7.818, 4.706, 3.773], [4.481, 10.758, 9.592], [1.991, 0.236, 7.604], [8.601, 3.766, 6.977], [5.666, 7.927, 8.069], [6.799, 0.051, 8.972], [10.931, 8.625, 3.015], [0.558, 2.672, 6.994], [9.914, 3.152, 9.009], [1.306, 9.265, 5.742], [10.666, 1.611, 1.386], [10.845, 7.614, 0.333], [2.795, 3.934, 1.345], [5.406, 8.5, 11.16], [4.726, 3.869, 10.598], [1.108, 2.265, 4.168], [6.061, 2.552, 8.241], [8.148, 1.065, 6.918], [4.742, 5.235, 7.422], [10.132, 3.661, 3.09], [10.272, 0.575, 7.927], [7.336, 4.409, 9.803], [2.057, 1.336, 1.832], [4.637, 10.435, 6.642], [8.466, 9.246, 7.767], [5.996, 3.956, 5.562], [3.434, 6.433, 9.407], [5.437, 3.229, 2.009], [9.778, 1.925, 5.244], [8.085, 6.121, 7.523], [0.981, 1.422, 9.835], [3.777, 1.972, 8.585], [4.894, 9.644, 3.917], [0.428, 5.142, 5.649], [1.291, 5.535, 10.891], [8.319, 7.647, 0.143], [10.451, 7.668, 5.767], [4.692, 1.708, 5.922], [9.374, 10.206, 5.184], [3.782, 6.152, 0.788], [2.096, 3.789, 9.32], [0.303, 11.137, 3.821], [4.421, 6.506, 3.384]], "Si": [[8.873, 4.527, 2.558], [9.576, 6.607, 0.413]], "Ta": [[8.778, 4.81, 8.666], [3.767, 2.256, 1.62], [4.069, 6.965, 7.562], [8.189, 0.547, 4.993], [1.869, 2.073, 8.418], [0.286, 6.69, 7.053], [10.532, 1.782, 3.167], [9.846, 2.272, 7.161], [1.029, 8.689, 1.447], [4.913, 3.273, 6.95], [5.383, 7.871, 4.283], [6.574, 7.49, 0.883], [2.994, 5.692, 2.453], [3.152, 4.982, 10.598], [6.569, 3.772, 0.237], [5.109, 0.176, 4.868], [2.749, 10.021, 6.787], [5.311, 1.293, 9.628], [2.139, 0.214, 3.342], [10.885, 9.24, 4.74], [8.603, 10.906, 8.449], [1.573, 3.734, 5.306]], "Zn": [[7.389, 7.851, 7.078], [6.364, 3.32, 3.737], [1.526, 7.226, 9.868], [10.926, 0.604, 11.023], [5.561, 9.816, 8.252], [10.566, 9.024, 10.059], [0.166, 4.37, 9.832], [3.779, 9.257, 10.48], [7.507, 5.242, 5.69]]}}, "structure_relaxed_by_dft": {"cubic_cell_side_angstrom": 11.179, "positions_angstrom": {"O": [[2.22, 9.762, 2.545], [8.13, 3.678, 1.377], [6.658, 1.926, 10.849], [4.062, 1.123, 3.219], [2.98, 11.053, 5.025], [4.197, 1.334, 0.118], [1.627, 6.899, 2.388], [2.117, 6.555, 7.075], [9.606, 5.525, 10.392], [10.705, 5.38, 8.124], [6.571, 1.41, 4.214], [8.867, 0.765, 3.187], [2.284, 8.374, 0.022], [0.209, 7.941, 8.589], [6.776, 7.22, 5.302], [2.639, 4.457, 3.956], [4.08, 7.83, 5.792], [6.336, 5.642, 0.774], [9.405, 5.915, 1.883], [6.465, 7.969, 2.608], [9.434, 10.599, 10.113], [6.766, 10.454, 5.404], [3.086, 8.763, 8.203], [0.317, 10.084, 0.475], [2.88, 3.442, 6.593], [7.806, 4.705, 3.763], [4.446, 10.76, 9.528], [2.0, 0.243, 7.591], [8.581, 3.741, 6.957], [5.673, 7.9, 8.028], [6.794, 0.034, 8.959], [10.862, 8.604, 2.973], [0.559, 2.635, 6.939], [9.898, 3.126, 8.978], [1.258, 9.235, 5.752], [10.626, 1.631, 1.367], [10.823, 7.602, 0.321], [2.796, 3.925, 1.327], [5.403, 8.458, 10.977], [4.724, 3.825, 10.572], [1.126, 2.2, 4.146], [6.083, 2.538, 8.217], [8.132, 1.047, 6.915], [4.719, 5.222, 7.417], [10.134, 3.66, 3.125], [10.264, 0.552, 7.918], [7.337, 4.384, 9.773], [2.05, 1.319, 1.792], [4.621, 10.424, 6.647], [8.511, 9.167, 7.783], [5.985, 3.956, 5.554], [3.428, 6.431, 9.393], [5.448, 3.21, 1.996], [9.742, 1.897, 5.214], [8.093, 6.098, 7.464], [0.997, 1.444, 9.817], [3.782, 2.002, 8.558], [4.851, 9.652, 3.886], [0.405, 5.118, 5.641], [1.299, 5.509, 10.906], [8.287, 7.628, 0.143], [10.383, 7.617, 5.724], [4.66, 1.721, 5.91], [9.323, 10.162, 5.18], [3.8, 6.142, 0.804], [2.088, 3.804, 9.286], [0.253, 11.1, 3.816], [4.375, 6.48, 3.429]], "Si": [[8.882, 4.525, 2.565], [9.551, 6.601, 0.421]], "Ta": [[8.779, 4.803, 8.639], [3.762, 2.249, 1.615], [4.052, 6.964, 7.548], [8.154, 0.539, 4.978], [1.871, 2.08, 8.381], [0.275, 6.683, 7.021], [10.478, 1.763, 3.154], [9.814, 2.244, 7.137], [1.034, 8.684, 1.449], [4.906, 3.274, 6.952], [5.352, 7.88, 4.265], [6.516, 7.473, 0.826], [2.97, 5.683, 2.453], [3.161, 4.962, 10.57], [6.583, 3.744, 0.246], [5.082, 0.178, 4.88], [2.738, 9.979, 6.772], [5.312, 1.295, 9.609], [2.104, 0.271, 3.361], [10.83, 9.203, 4.708], [8.595, 10.848, 8.437], [1.547, 3.704, 5.295]], "Zn": [[7.399, 7.842, 7.031], [6.341, 3.32, 3.735], [1.488, 7.187, 9.86], [10.898, 0.622, 10.984], [5.573, 9.787, 8.241], [10.549, 9.027, 10.032], [0.161, 4.332, 9.863], [3.739, 9.195, 10.341], [7.51, 5.238, 5.662]]}}, "run_times": ["melt and quench on the learned potential PET-MAD-S 1.6 (with VASP's single points, to correct its pressure), 6 runs (99 to 101 atoms): 7,165 to 11,946 s each on 4 vCPUs (AMD EPYC).", "r²SCAN+rVV10 relaxation in VASP, 6 runs (99 to 101 atoms): 848 to 3,484 s each on 16 vCPUs (AMD EPYC, Intel Xeon).", "r²SCAN response to a field in VASP, 4 runs (101 atoms): 1,487 to 3,888 s each on 16 vCPUs (AMD EPYC, Intel Xeon).", "r²SCAN+rVV10 force constants in VASP, 4 runs (101 atoms): 1,377 to 2,824 s each on 16 vCPUs (AMD EPYC, Intel Xeon).", "r²SCAN+rVV10 elastic constants in VASP, 6 runs (99 to 101 atoms): 2,060 to 3,303 s each on 16 vCPUs (AMD EPYC, Intel Xeon).", "HSE06 levels in VASP, 4 runs (101 atoms): 309 to 729 s each on 16 vCPUs (AMD EPYC, Intel Xeon).", "r²SCAN optical spectrum in VASP, 4 runs (101 atoms): 667 to 1,060 s each on 16 vCPUs (AMD EPYC, Intel Xeon)."]}